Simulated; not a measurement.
{"material": "amorphous Bi₄₈Ta₃₅Pb₁₇ oxide", "family": "optical oxide films and glasses", "design": {"base": "Bi", "second": "Pb", "second_percent": 17, "third": "Ta", "third_percent": 35, "fourth": null, "fourth_percent": 0}, "nominal_atomic_percent": {"Bi": 17.36, "O": 63.83, "Pb": 6.15, "Ta": 12.66}, "method": "One cell of this glass, which learned potentials quenched from the melt and DFT then relaxed. One cell's values scatter about the glass's. Springs kept the hot anions from pairing. So fast a quench leaves more disorder than a real glass has, and the composition may really crystallise or unmix. VASP then calculated the cells in r²SCAN+rVV10 at one k-point, without spin. A cell counts as relaxed if no force is over 0.15 eV/Å. A learned potential proposes how the ions follow a strain or a field, and directions in which it slides are pinned. That can leave one cell's modulus a fifth too high. The moduli are Voigt's averages, an upper bound. Neighbours are counted within 1.32 times the cation's usual distance to its three nearest anions, and their means are over the cations. The mean bond length averages each kind of bond's median. The formation energy is from the elements' crystals and molecules, whose runs had their own cutoff and k-meshes, with no correction. The electrons' responses are plain r²SCAN's. The spectrum is of independent electrons on a finer mesh, with the empty bands raised by HSE06's shift. Tauc's line is fitted where α is 30,000 to 200,000 per cm, and no gap is given where it ends well below the cells' lowest transitions. The index is at 633 nm, from ε∞ in a finite field, with that spectrum's dispersion.", "check_against_measurements": {"summary": "Against measurements on dense films and bulk glasses of oxides and oxynitrides, this method's mean error, and its root-mean-square error in a change, were: density 1% low and 5% (45 cases); Young's modulus 18% low and 21% (29 cases); index 1% high and 3% (34 cases); dielectric constant κ 3% low and 37% (76 cases); Tauc gap 13% low and 23% (31 cases, and 1 with no value). Over amorphous materials of all sorts, they were 1% high and 2% for 50 bond lengths, and 1% high and 13% for 53 coordination numbers. No formation energy or thermal conductivity was compared.", "properties": {"density": {"bar": "met", "least_change_taken_as_resolved": "12%"}, "Young's modulus": {"bar": "missed, with an error in a change of 21% (23% among films), against a bar of 11% and 64% for predicting no change", "least_change_taken_as_resolved": "26%"}, "refractive index": {"bar": "missed, with an error in a change of 4.1% among films, against a bar of 3.5% and 19% for predicting no change", "least_change_taken_as_resolved": "7%"}, "dielectric constant κ": {"bar": "missed, with an error in a change of 37% (45% among films), against a bar of 15% and 90% for predicting no change", "least_change_taken_as_resolved": "57%"}, "Tauc gap": {"bar": "missed, with an error in a change of 23%, against a bar of 9% and 39% for predicting no change", "least_change_taken_as_resolved": "26%"}, "mean bond length": {"bar": "missed, with an error in a change of 2.7% among films, against a bar of 2% and 22% for predicting no change", "least_change_taken_as_resolved": "4%"}, "mean coordination number": {"bar": "missed, with an error in a change of 13% (15% among films), against a bar of 10% and 69% for predicting no change", "least_change_taken_as_resolved": "17%"}}}, "atoms_in_the_cell": {"Bi": 17, "O": 64, "Pb": 6, "Ta": 13}, "density_g_per_cm3": 8.659, "mean_coordination": 5.639, "mean_bond_length_angstrom": 2.251, "formation_energy_ev_per_atom": -2.112, "failures": ["It gave no elastic constants. They came out unstable, which this method's noise can cause."], "structure_from_the_learned_potential": {"cubic_cell_side_angstrom": 11.826, "positions_angstrom": {"Bi": [[0.652, 6.987, 8.631], [6.922, 9.733, 11.391], [9.81, 9.564, 7.827], [10.808, 11.117, 2.585], [2.728, 3.611, 9.22], [4.249, 11.35, 1.337], [1.577, 8.839, 2.177], [4.407, 3.037, 0.588], [2.1, 9.43, 6.886], [10.758, 7.016, 2.094], [9.011, 3.49, 2.507], [4.74, 8.521, 5.064], [8.914, 1.454, 5.707], [7.15, 5.102, 11.165], [4.095, 1.711, 6.853], [0.441, 0.237, 8.533], [7.625, 10.378, 3.447]], "O": [[4.414, 9.878, 10.58], [3.724, 1.633, 4.292], [10.83, 1.197, 6.602], [6.337, 10.322, 1.625], [6.905, 6.255, 8.112], [5.785, 6.78, 4.003], [1.016, 5.599, 10.556], [1.99, 10.951, 11.573], [7.395, 9.626, 8.494], [3.482, 5.075, 4.499], [2.385, 5.552, 8.308], [7.941, 8.227, 2.987], [2.311, 0.734, 1.993], [1.465, 6.926, 6.38], [1.191, 2.952, 0.68], [1.008, 6.801, 1.22], [8.463, 5.428, 3.237], [3.711, 10.73, 3.374], [2.996, 7.751, 11.355], [10.911, 4.753, 1.914], [2.67, 8.346, 8.725], [0.863, 10.825, 3.465], [9.5, 0.681, 3.857], [0.118, 9.244, 7.46], [2.356, 11.483, 5.799], [3.593, 4.764, 10.942], [8.661, 5.011, 6.629], [7.763, 2.098, 9.012], [6.042, 2.667, 11.14], [0.991, 1.673, 4.371], [10.452, 7.09, 11.703], [9.161, 7.734, 6.918], [8.795, 5.443, 9.896], [6.456, 0.241, 4.263], [2.953, 5.178, 1.668], [10.596, 3.384, 5.123], [4.274, 6.751, 6.477], [0.359, 7.916, 3.532], [11.437, 0.544, 1.017], [5.876, 0.222, 7.957], [8.22, 11.311, 6.392], [6.626, 9.553, 5.212], [11.338, 9.265, 1.163], [10.804, 5.652, 7.913], [5.777, 2.477, 5.752], [6.868, 11.749, 10.742], [3.632, 3.848, 7.093], [8.472, 3.995, 0.527], [9.051, 10.023, 11.797], [1.38, 2.052, 7.458], [3.296, 1.531, 11.445], [6.911, 3.097, 3.323], [3.495, 7.651, 2.922], [5.173, 1.345, 2.002], [7.557, 6.781, 0.686], [9.869, 8.129, 9.435], [5.63, 5.471, 1.879], [1.157, 4.283, 5.874], [4.965, 9.41, 7.114], [10.711, 10.714, 9.929], [2.239, 10.828, 8.754], [0.67, 8.786, 10.529], [4.648, 2.319, 8.898], [0.6, 1.333, 10.321]], "Pb": [[4.936, 7.632, 8.655], [10.658, 4.695, 11.188], [10.778, 5.674, 5.597], [6.378, 4.968, 6.206], [1.048, 3.862, 2.683], [9.597, 0.388, 11.098]], "Ta": [[2.391, 0.18, 4.012], [2.313, 6.098, 11.78], [6.624, 10.529, 7.128], [5.666, 1.828, 3.888], [7.212, 6.603, 2.538], [1.425, 1.137, 0.242], [2.688, 5.488, 6.348], [0.298, 2.495, 5.876], [4.126, 5.944, 2.98], [2.605, 9.631, 10.33], [10.698, 8.913, 11.084], [6.267, 1.424, 9.656], [8.836, 6.234, 8.054]]}}, "structure_relaxed_by_dft": {"cubic_cell_side_angstrom": 11.615, "positions_angstrom": {"Bi": [[0.496, 6.793, 8.48], [6.748, 9.406, 11.229], [9.587, 9.211, 7.39], [10.539, 10.899, 2.247], [2.502, 3.558, 9.122], [4.255, 11.094, 1.27], [1.541, 8.653, 2.189], [4.202, 2.937, 0.716], [2.143, 9.188, 6.705], [10.496, 6.779, 1.792], [8.987, 3.407, 2.553], [4.753, 8.612, 4.892], [8.592, 1.617, 5.799], [6.789, 5.089, 11.169], [3.841, 1.613, 6.854], [0.405, 0.163, 8.13], [7.591, 10.309, 3.615]], "O": [[4.41, 9.72, 10.465], [3.573, 1.627, 4.329], [10.52, 1.503, 6.733], [6.199, 9.963, 1.652], [7.008, 6.484, 7.463], [5.779, 6.905, 3.841], [0.983, 5.517, 10.338], [1.97, 10.72, 11.445], [7.142, 9.377, 8.563], [3.659, 4.786, 4.401], [2.23, 5.474, 8.08], [8.268, 8.107, 3.152], [2.284, 0.87, 1.994], [1.314, 6.818, 6.152], [1.609, 2.967, 0.366], [0.986, 6.634, 1.24], [8.376, 5.324, 3.306], [3.524, 10.467, 3.353], [2.953, 7.67, 11.236], [10.811, 4.515, 1.921], [2.638, 8.112, 8.595], [0.74, 10.606, 3.273], [9.099, 0.371, 4.081], [0.11, 9.413, 7.183], [2.149, 11.262, 5.716], [3.597, 4.709, 10.738], [8.439, 4.31, 6.71], [7.582, 1.927, 8.998], [5.953, 2.815, 11.079], [0.785, 1.59, 4.277], [10.261, 6.971, 11.24], [9.709, 7.078, 6.654], [8.311, 5.219, 9.633], [6.119, 0.071, 4.53], [3.001, 5.177, 1.65], [10.252, 3.263, 4.727], [4.099, 6.771, 6.203], [0.109, 7.815, 3.481], [11.317, 0.742, 0.924], [5.546, 0.212, 8.074], [8.055, 11.356, 6.786], [6.814, 9.328, 5.456], [11.133, 9.107, 1.04], [10.63, 5.154, 8.338], [5.639, 2.386, 5.87], [6.628, 11.585, 10.771], [3.54, 3.826, 6.955], [8.333, 4.212, 0.618], [8.922, 9.918, 11.504], [1.394, 2.124, 7.192], [3.531, 1.235, 11.254], [6.856, 2.988, 3.635], [3.29, 7.47, 3.201], [5.214, 1.278, 2.089], [7.384, 7.012, 0.731], [9.627, 7.964, 9.109], [5.707, 5.342, 1.907], [1.143, 4.293, 5.495], [4.77, 9.347, 7.021], [10.274, 10.547, 9.339], [2.319, 10.645, 8.549], [0.622, 8.786, 10.199], [4.43, 2.385, 8.866], [0.731, 1.262, 9.985]], "Pb": [[5.042, 7.419, 8.363], [10.309, 4.444, 10.598], [11.016, 6.165, 4.996], [6.394, 4.671, 5.75], [1.17, 3.611, 2.533], [9.144, 0.509, 10.526]], "Ta": [[2.23, 0.183, 3.903], [2.306, 5.985, 11.557], [6.473, 10.398, 7.223], [5.511, 1.724, 3.992], [7.28, 6.658, 2.582], [1.472, 1.043, 0.107], [2.695, 5.382, 6.174], [0.152, 2.611, 5.687], [4.18, 5.856, 2.985], [2.609, 9.452, 10.078], [10.414, 8.825, 10.696], [5.993, 1.432, 9.663], [8.746, 5.76, 7.805]]}}, "run_times": ["melt and quench on the learned potential PET-MAD-S 1.6 (with VASP's single points, to correct its pressure), 6 runs (99 to 101 atoms): 8,167 to 8,863 s each on 4 vCPUs (AMD EPYC).", "r²SCAN+rVV10 relaxation in VASP, 6 runs (99 to 101 atoms): 883 to 2,313 s each on 16 vCPUs (AMD EPYC, Intel Xeon).", "r²SCAN response to a field in VASP, 4 runs (99 to 100 atoms): 1,811 to 4,939 s each on 16 vCPUs (AMD EPYC, Intel Xeon).", "r²SCAN response to a field in VASP (again, by damped steps, as the Born charges had missed their sum rule), with no result, 3 runs: 4,899 to 6,204 s each on 16 vCPUs (AMD EPYC).", "r²SCAN+rVV10 elastic constants in VASP, 4 runs (99 to 101 atoms): 1,313 to 1,433 s each on 16 vCPUs (AMD EPYC, Intel Xeon).", "HSE06 levels in VASP, 4 runs (99 to 100 atoms): 308 to 405 s each on 16 vCPUs (AMD EPYC, Intel Xeon).", "r²SCAN optical spectrum in VASP, 4 runs (99 to 100 atoms): 685 to 1,310 s each on 16 vCPUs (AMD EPYC, Intel Xeon).", "r²SCAN+rVV10 force constants in VASP, 3 runs (99 to 100 atoms): 714 to 992 s each on 16 vCPUs (AMD EPYC, Intel Xeon).", "r²SCAN response to a field in VASP (again, by damped steps, as the Born charges had missed their sum rule) (100 atoms): 4,082 s on 16 vCPUs (AMD EPYC).", "r²SCAN+rVV10 elastic constants in VASP, with no result, 2 runs: 1,271 to 1,558 s each on 16 vCPUs (AMD EPYC)."]}